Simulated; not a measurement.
{"step": "CCO* → C2* + O*", "face": "η₂-CuAl(001)", "about": "Part of a network of reactions for the thermal atomic layer deposition of CuAl on itself. The slab was cut from the crystal at rev-vdW-DF2's lattice (a = 12.064, b = 4.085, c = 6.914 Å), and is 11.3 Å thick, with its lowest 70% of atoms held and Al and Cu outermost. That cell is monoclinic, with β = 124.9°. In rev-vdW-DF2 it had the lowest surface energy of 43 endings of 6 low-index faces that aren't polar, each in its smallest cell, at chemical potentials midway between those of the film's equilibria with its two neighbouring solids. In rev-vdW-DF2's tests of this slab with Cl, CO and an adatom, a finer k-mesh than the energies' moved an energy of adsorption by up to 0.02 eV (1.6%), a wider cell (where the site was the same) by 0.01 eV (1.1%), and more held layers by 0.05 eV (3.6%), where the percentages are of those energies' mean size. The film is taken to be this form of the crystal, though it may grow in another, or be amorphous.", "method": "Plane-wave PAW DFT in our DFT code. rev-vdW-DF2 made the structures and vibrations, from starts that learned potentials proposed, and r²SCAN+rVV10, optB88-vdW and RPBE are single points on those structures. optB88-vdW is close kin to rev-vdW-DF2, so their agreement shows little, and RPBE has no dispersion, so it binds large fragments too weakly. A star marks what is adsorbed. Each fragment is alone in its cell on a clean face, where a film that grows is crowded and rough. Energies are electronic, with no zero-point energy unless they say so. The slab is Al60Cu55, with its lowest 80 atoms held, in a cell of 1.23 nm² by 27.5 Å, with a dipole correction. Its k-mesh is 2×2 shifted for structures and 3×3 shifted for energies, which are extrapolated from a Gaussian smearing of 0.2 eV. Each energy had a search for lower electronic states. rev-vdW-DF2's also tested for a magnet, and the other methods have spin only where it found one. Wavenumbers are with the slab held still, so by the reduced mass the stretch of a bond to one of its atoms is too low, by up to about half where that atom is much the lighter. Reactants and products are each at their lowest found, and apart, from runs that aren't among those timed here. Atoms count as bonded within 1.22 times the sum of their covalent radii plus 0.1 Å, and hollows of different stacking aren't told apart.", "search": "The learned potential PET-MAD began 18 scans and 40 guesses with the bonds half made, and refined the lowest, which it also tried at 24 other places. Another learned potential climbed from 32 copies of the lowest tops. DFT tried 2 of the lowest paths, and a lower one may exist. Moves between sites and conformers are taken to be faster than the step. One calculator jumped between all these structures, which is the likely cause of any warning on its trajectory's energy.", "known_errors": ["Against 15 barriers of small molecules on Ru, Rh, Ir and NiAl, derived from measurements (three are those of functionals that match molecular beams, one of them RPBE), the mean absolute error was 0.41 eV (46% of the mean size) in rev-vdW-DF2, 0.50 (55%) in r²SCAN+rVV10, 0.35 (39%) in optB88-vdW and 0.16 (18%) in RPBE. On average rev-vdW-DF2 put the 7 from the gas 0.56 eV (77%) too low, the 5 splittings on the surface 0.29 eV (31%) too low and the 3 recombinations 0.28 eV (22%) too high. In rev-vdW-DF2, 29 differences between them of over 0.2 eV (0.87 on average) were 58% off, and 86% had the right sign. So rev-vdW-DF2 missed our pass mark (0.2 eV and 25%, with differences under 50% off and 85% right in sign). RPBE met it. Trends between faces are barely tested. No measured case had a halogen, a precursor or a large ligand, or was on Mo or a silicide.", "No measured case had B, Si, P, a bare cluster or a C–C scission, and the error in an energy of formation grows with each atom.", "A random 162 steps were searched again on PET-MAD alone, about three times as hard and from another seed. In rev-vdW-DF2 its top was over 0.1 eV lower (about 14% of a typical barrier) in 24, and that much higher in 11. Only 10 of the lower ones were converged saddles that lead to the products, and those were at most 0.5 eV lower.", "As a test of the program alone, VASP made r²SCAN+rVV10 single points on the same structures for 1099 steps of smaller fragments without spin. Its barriers differed from our DFT code's by a mean 0.004 eV (0.6% of their mean size), and by at most 0.03."], "outcome": "The top is a saddle that was converged on DFT's forces, with a negative curvature along its mode. DFT relaxations from its two sides gave the structures before and after it. Those could stop at 0.05 eV/Å, so either may be a shelf and no true minimum.", "top_above_the_reactants_eV": {"rev-vdW-DF2": 0.79, "r²SCAN+rVV10": 0.9, "optB88-vdW": 0.73, "RPBE": 1.17, "range": "0.44 eV, 49% of their mean size (0.17 eV without RPBE)"}, "reaction_energy_eV": {"rev-vdW-DF2": -0.35, "r²SCAN+rVV10": -0.41, "optB88-vdW": -0.48, "RPBE": -0.19, "range": "0.29 eV, 81% of their mean size (0.13 eV without RPBE)", "signs": "agree"}, "rates": {"about": "By transition-state theory, at kT/h over the highest in free energy of the top and the two sides, with no tunnelling, diffusion or count of equivalent paths. Where two fragments meet, a constant is per site, and is to be multiplied by both coverages. The adsorbate's atoms vibrate harmonically on a rigid slab, with imaginary modes and those under 50 cm⁻¹ raised to that, which understates the entropy of what is loosely bound.", "°C": [200, 300, 400], "forward": {"rev-vdW-DF2_zero_point_change_to_the_top_eV": -0.06, "rev-vdW-DF2_prefactor_over_the_top_at_300_°C_per_s": "2.6e+12", "log10_rate_constant_per_s": {"rev-vdW-DF2": [4.6, 6.0, 7.0], "r²SCAN+rVV10": [3.5, 5.1, 6.2], "optB88-vdW": [5.3, 6.5, 7.4], "RPBE": [0.6, 2.7, 4.1], "range": [4.7, 3.8, 3.3], "range_without_RPBE": [1.8, 1.4, 1.2]}}, "backward": {"rev-vdW-DF2_zero_point_change_to_the_top_eV": -0.01, "rev-vdW-DF2_prefactor_over_the_top_at_300_°C_per_s": "2.2e+12", "log10_rate_constant_per_s": {"rev-vdW-DF2": [0.4, 2.4, 3.9], "r²SCAN+rVV10": [-1.4, 1.0, 2.7], "optB88-vdW": [-0.4, 1.8, 3.4], "RPBE": [-2.0, 0.5, 2.3], "range": [2.4, 1.9, 1.6], "range_without_RPBE": [1.8, 1.4, 1.2]}}}, "in_rev-vdW-DF2": {"apart": {"CCO*": "C to 2 Al; O to 1 Al", "C2*": "C to 1 Al and 1 Cu (×2)", "O*": "O to 2 Al"}, "along_the_path": {"before": {"eV_against_the_top_on_the_structures_mesh": -0.15, "parting_C2–O3_Å": 1.44, "bonded": "C to 2 Al and 2 Cu; C to 2 Al; O to 2 Al"}, "top": {"eV_against_the_top_on_the_structures_mesh": 0.0, "parting_C2–O3_Å": 1.77, "bonded": "C to 2 Al and 2 Cu; C to 2 Al; O to 2 Al"}, "after": {"eV_against_the_top_on_the_structures_mesh": -1.31, "parting_C2–O3_Å": 3.2, "bonded": "C to 1 Al and 1 Cu; C to 2 Al and 1 Cu; O to 2 Al"}}, "at_the_top": {"bonds_to_the_slab_Å": {"C1–Cu(s)": [1.97, 2.25], "C1–Al(s)": [2.02, 2.36], "C2–Al(s)": [1.99, 2.44], "O3–Al(s)": [1.81, 1.86]}, "own_bonds_Å": {"C1–C2": 1.34, "C2–O3": 1.77}, "bader_charge_e": -3.02, "bader_charges_e": {"C1": -1.08, "C2": -0.53, "O3": -1.41}, "work_function_eV": {"clean": 4.09, "with_it": 4.35}, "d_band_centre_of_the_bonded_atoms_when_clean_eV": -3.68, "largest_move_of_a_slab_atom_Å": 1.14, "wavenumbers_cm-1": "375i 253 295 376 404 438 496 682 1438", "structure_Å": "C1 0.00 0.00 0.81; C2 -0.12 -1.32 1.01; O3 1.45 -2.06 1.33; Cu(s) -0.10 -0.56 -1.37; Al(s) -1.47 1.15 0.03; Al(s) 2.12 -0.82 0.20; Cu(s) 1.12 1.44 0.08; Al(s) -1.34 -2.64 0.14; Al(s) 1.79 -3.70 0.52"}}, "notes_on_the_results": {"doubts": ["The top moves an atom of the slab by 1.14 Å, so it doesn't simply lie on the face as that was cut."]}, "run_times": ["a search for a fragment's poses with the learned potential PET-MAD (118 atoms): 569 s on 16 vCPUs (AMD EPYC).", "a search for a step's saddles with the learned potential PET-MAD (118 atoms): 1,240 s on 16 vCPUs (AMD EPYC).", "rev-vdW-DF2 search for a saddle and its ends in our DFT code, with the learned potential PET-MAD choosing the steps (118 atoms): 768 s on 16 vCPUs (AMD EPYC).", "rev-vdW-DF2 relaxation of a slab in our DFT code (115 atoms): 109 s on 16 vCPUs (Intel Xeon).", "rev-vdW-DF2 single point on a slab in our DFT code, with a search for lower electronic states, 3 runs (115 to 118 atoms): 61 to 696 s each on 16 vCPUs (AMD EPYC, Intel Xeon).", "r²SCAN+rVV10 single point on a slab in our DFT code, with a search for lower electronic states, 2 runs (115 to 118 atoms): 171 to 187 s each on 16 vCPUs (AMD EPYC).", "optB88-vdW single point on a slab in our DFT code, with a search for lower electronic states, 2 runs (115 to 118 atoms): 59 to 266 s each on 16 vCPUs (AMD EPYC, Intel Xeon).", "RPBE single point on a slab in our DFT code, with a search for lower electronic states, 2 runs (115 to 118 atoms): 43 to 182 s each on 16 vCPUs (AMD EPYC, Intel Xeon).", "searches for saddles and their ends with a learned potential, and not DFT (118 atoms): 19 s on one shared H100.", "rev-vdW-DF2 force constants of an adsorbate by finite differences in our DFT code (118 atoms): 541 s on 16 vCPUs (Intel Xeon)."]}